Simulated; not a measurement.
{"title": "Y dissolved in RuAl", "series": ["Guests in RuAl, on the Al site", "Guests in RuAl, on the Ru site", "Y in intermetallic compounds, on a host atom's site"], "method": "Plane-wave PAW DFT in our DFT code, in a neutral periodic cell of the ideal crystal, of fixed size, at 0 K, with no zero-point energy or spin–orbit coupling. The learned potential PET-MAD-S 1.6 proposed starting structures, and gives none of the values. r²SCAN relaxed them with quicker settings: a 2×2×2 k-mesh, a smearing of 0.2 eV, coarser grids, larger cores for a host's late metals, and plane waves that fade out around 390 eV. r²SCAN's energies are single points at those structures, on a 5×5×5 mesh (interpolated from a coarser one) with that cutoff at 450 eV and a search for lower electronic and magnetic states, and are extrapolated from a smearing of 0.1 eV to none. PBEsol, RPBE and optB86b-vdW gave single points on the coarse mesh, with spin only where r²SCAN has moments and with those structures stretched to each one's own lattice, and take r²SCAN's correction for the mesh.", "definitions": "A solution energy is that of putting one guest atom in the crystal, and is positive where that costs energy. The guest comes from hexagonal close-packed Y. A removed host atom goes to a reservoir at either of two limits. Each is where the host meets that pure element (hexagonal close-packed Ru; face-centred cubic Al) or, if that comes first, where the other element's vacancies cost nothing. Each method has its own limits, which are named as in r²SCAN. These are outer bounds, which ignore antisites, the host's other compounds and any that the guest would form. A relaxation volume is by how much the defect would swell a free crystal, from the cell's pressure. The strain energy is roughly what that swelling would take off the solution energy, and hasn't been taken off. A route's highest saddle includes the making of any vacancy, and so is its activation energy in equilibrium, along its easiest direction. Routes and sites that aren't listed aren't compared, and may be lower.", "known_errors": "These solution energies haven't been checked against measurements. In compounds, activation energies were on average 51% off the measured ones, and 9 of 10 were too high. That misses our mark for the values. In tests, a final mesh 1.6 times as dense moved 9 solution energies by 0.03 eV on average (0.9% of their size, and 0.06 eV at most). Cells of twice the size moved 15 solution energies by 0.05 eV on average (1.4% of their size, and 0.19 eV at most). VASP in our DFT code's place moved 9 solution energies by 0.01 eV on average (0.3% of their size, and 0.03 eV at most).", "doubts": ["Some of these results are doubtful; see the notes after them."], "host": {"name": "RuAl", "structure": "CsCl type", "space_group": "Pm-3m (221)", "r²SCAN lattice constants, Å": [2.983, 2.983, 2.983], "r²SCAN bulk modulus, GPa": 220, "supercell": "108 sites, at least 12.66 Å from their images", "formation energy, eV per atom": {"r²SCAN": -0.71, "PBEsol": -0.63, "RPBE": -0.63, "optB86b-vdW": -0.63}, "r²SCAN mean Bader charges, e": {"Ru": -2.12, "Al": 2.12}, "r²SCAN chemical potentials, in eV from the pure elements'": {"Ru-rich": {"Ru": 0.0, "Al": -1.42}, "Al-rich": {"Ru": -1.42, "Al": 0.0}}}, "sites": {"on the Ru site": {"solution energy, eV": {"against pure Ru": {"r²SCAN": 1.52, "PBEsol": 1.55, "RPBE": 1.49, "optB86b-vdW": 1.4}, "Ru-rich": {"r²SCAN": 1.52, "PBEsol": 1.55, "RPBE": 1.49, "optB86b-vdW": 1.4}, "Al-rich": {"r²SCAN": 0.1, "PBEsol": 0.29, "RPBE": 0.22, "optB86b-vdW": 0.14}}, "agreement": "r²SCAN, PBEsol, RPBE and optB86b-vdW put its value against pure Ru from 1.40 to 1.55 eV, a spread of 10% of r²SCAN's value.", "in r²SCAN": {"guest's nearest atoms' distances, Å": {"Al": [2.83, 2.83, 2.83, 2.83, 2.83, 2.83, 2.83, 2.83], "Ru": [2.9, 2.9, 2.9, 2.9, 2.92, 2.92]}, "guest's Bader charge, e": 1.35, "guest's Bader volume, Å³": 13.1, "guest's moment, μB": 0.0, "relaxation volume, Å³": 14.7, "those distances in the perfect crystal, Å": {"Al": [2.58, 2.58, 2.58, 2.58, 2.58, 2.58, 2.58, 2.58], "Ru": [2.98, 2.98, 2.98, 2.98, 2.98, 2.98]}, "guest's distance from the site, Å": 0.0, "largest move of a host atom, Å": 0.24, "strain energy of the fixed cell, eV": 0.1, "atoms around the guest (x y z from it, Å)": "Al 1.63 -1.63 1.63; Al -1.63 -1.63 1.63; Al 1.63 1.63 1.63; Al 1.63 -1.63 -1.63; Al 1.63 1.63 -1.63; Al -1.63 -1.63 -1.63; Al -1.63 1.63 -1.63; Al -1.63 1.63 1.63; Ru -2.90 0.00 0.00; Ru 2.90 0.00 0.00; Ru 0.00 -2.90 0.00; Ru 0.00 2.90 0.00; Ru 0.00 0.00 -2.92; Ru 0.00 0.00 2.92"}}, "on the Al site": {"solution energy, eV": {"against pure Al": {"r²SCAN": 2.04, "PBEsol": 1.83, "RPBE": 1.85, "optB86b-vdW": 1.7}, "Ru-rich": {"r²SCAN": 0.61, "PBEsol": 0.58, "RPBE": 0.58, "optB86b-vdW": 0.44}, "Al-rich": {"r²SCAN": 2.04, "PBEsol": 1.83, "RPBE": 1.85, "optB86b-vdW": 1.7}}, "agreement": "r²SCAN, PBEsol, RPBE and optB86b-vdW put its value against pure Al from 1.70 to 2.04 eV, a spread of 17% of r²SCAN's value.", "in r²SCAN": {"guest's nearest atoms' distances, Å": {"Ru": [2.7, 2.7, 2.7, 2.7, 2.7, 2.7, 2.7, 2.7], "Al": [3.01, 3.01, 3.01, 3.02, 3.02, 3.02]}, "guest's Bader charge, e": 1.44, "guest's Bader volume, Å³": 11.7, "guest's moment, μB": 0.0, "relaxation volume, Å³": 12.5, "those distances in the perfect crystal, Å": {"Ru": [2.58, 2.58, 2.58, 2.58, 2.58, 2.58, 2.58, 2.58], "Al": [2.98, 2.98, 2.98, 2.98, 2.98, 2.98]}, "guest's distance from the site, Å": 0.0, "largest move of a host atom, Å": 0.12, "strain energy of the fixed cell, eV": 0.07, "atoms around the guest (x y z from it, Å)": "Ru -1.56 -1.56 1.56; Ru -1.56 1.56 1.56; Ru 1.56 1.56 -1.56; Ru -1.56 1.56 -1.56; Ru -1.56 -1.56 -1.56; Ru 1.56 -1.56 1.56; Ru 1.56 -1.56 -1.56; Ru 1.56 1.56 1.56; Al 3.01 0.00 0.00; Al -3.01 0.00 0.00; Al 0.00 -3.01 0.00; Al 0.00 3.02 0.00; Al 0.00 0.00 3.02; Al 0.00 0.00 -3.02"}}}, "compared": {"Ru-rich": {"lowest of these sites": {"r²SCAN": "Al site", "PBEsol": "Al site", "RPBE": "Al site", "optB86b-vdW": "Al site"}, "each route's highest saddle over the guest on its lowest site, eV": {"by Ru vacancies": {"r²SCAN": 4.61, "PBEsol": 4.75, "RPBE": 4.34, "optB86b-vdW": 4.55}, "by Al vacancies": {"PBEsol": 5.55, "RPBE": 4.95, "optB86b-vdW": 5.23}}, "lowest of these routes": {"r²SCAN": "by Ru vacancies", "PBEsol": "by Ru vacancies", "RPBE": "by Ru vacancies", "optB86b-vdW": "by Ru vacancies"}}, "Al-rich": {"lowest of these sites": {"r²SCAN": "Ru site", "PBEsol": "Ru site", "RPBE": "Ru site", "optB86b-vdW": "Ru site"}, "each route's highest saddle over the guest on its lowest site, eV": {"by Ru vacancies": {"r²SCAN": 2.28, "PBEsol": 2.53, "RPBE": 2.16, "optB86b-vdW": 2.34}, "by Al vacancies": {"r²SCAN": 8.81, "PBEsol": 8.34, "RPBE": 7.85, "optB86b-vdW": 8.04}}, "lowest of these routes": {"r²SCAN": "by Ru vacancies", "PBEsol": "by Ru vacancies", "RPBE": "by Ru vacancies", "optB86b-vdW": "by Ru vacancies"}}}, "notes_on_the_results": {"doubts": ["The route by Ru vacancies has doubts, which its own record lists.", "The route by Al vacancies has doubts, which its own record lists."]}, "run_times": ["r²SCAN relaxation of the perfect supercell, in our DFT code (108 atoms): 33 s on 16 vCPUs (AMD EPYC).", "r²SCAN single points at the full cutoff, on the fine mesh with a search for lower electronic states, and on the coarse mesh, in our DFT code (108 atoms): 963 s on 16 vCPUs (AMD EPYC).", "single points in PBEsol, RPBE, optB86b-vdW, in our DFT code (108 atoms): 70 s on 8 vCPUs (AMD EPYC).", "relaxations of a reference crystal or molecule in each functional, in our DFT code, 8 runs (1 to 2 atoms): 5 to 14 s each on 8 vCPUs (AMD EPYC).", "a search for single sites' forms with the learned potential PET-MAD-S 1.6, which only proposes structures, 2 runs (108 atoms): 71 to 79 s each on 4 vCPUs (AMD EPYC, Intel Xeon).", "r²SCAN relaxations of one site, in our DFT code, 2 runs (108 atoms): 47 to 54 s each on 8 vCPUs (AMD EPYC).", "r²SCAN single points at the full cutoff, on the fine mesh with a search for lower electronic states, and on the coarse mesh, in our DFT code, 2 runs (108 atoms): 43 to 56 s each on one H100.", "single points in PBEsol, RPBE, optB86b-vdW, in our DFT code, 2 runs (108 atoms): 11 to 16 s each on one H100."]}